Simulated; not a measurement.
{"formula": "P2Te2O9", "space_group": "Cc", "property": "elastic stiffness", "method": {"name": "r²SCAN, from the stresses under strains of about 1% with the atoms relaxed, at 0 K", "program": "dft", "known_error": "In our tests of r²SCAN on semiconductors and insulators without moments, the bulk modulus was typically 6% from the measured one (167 crystals), and the shear modulus 4%, mostly too high (57)."}, "notes": ["The constants are the independent ones, in Voigt's notation, with x along a and y in the plane of a and b.", "The first three moduli are a polycrystal's, as Hill's means of Reuss's and Voigt's bounds, and they give the sound speeds and the Debye temperature. The hydrostatic bulk modulus is a single crystal's, in the limit of zero pressure. The minimum conductivity is Cahill's estimate of what vibrations alone would carry in the same solid fully disordered, at high temperature, and isn't the crystal's.", "An elastically stable crystal can still have unstable vibrations.", "The values leave out spin–orbit coupling.", "The remaining notes are on the crystal's structure and ground state.", "The gap in r²SCAN is typically 20 to 30% too narrow, by our tests.", "With spin–orbit coupling a gap in r²SCAN is usually too narrow, so it needn't be nearer the real one than the gap without."], "values": {"bulk_modulus_GPa": 60.0, "shear_modulus_GPa": 41.6, "young_modulus_GPa": 101, "poisson_ratio": 0.22, "elastically_stable": true, "elastic_constants_GPa": {"C11": 160, "C12": 52.9, "C13": 26.2, "C22": 110, "C23": 32.3, "C33": 80.4, "C44": 44.5, "C55": 44.9, "C66": 46.8, "C15": -17.9, "C25": -1.3, "C35": -5.6, "C46": 6.5}, "density_g_per_cm3": 4.46, "hydrostatic_bulk_modulus_GPa": 56.4, "bulk_modulus_bounds_GPa": [56.4, 63.7], "shear_modulus_bounds_GPa": [40.1, 43.2], "universal_anisotropy_index": 0.51, "bulk_over_shear_modulus": 1.44, "young_moduli_along_x_y_z_GPa": [127, 84.5, 69.7], "linear_compressibilities_along_x_y_z_per_TPa": [3.45, 4.63, 9.64], "longitudinal_sound_speed_km_per_s": 5.09, "transverse_sound_speed_km_per_s": 3.06, "mean_sound_speed_km_per_s": 3.38, "debye_temperature_K": 426, "minimum_lattice_thermal_conductivity_W_per_m_K": 1.1}, "structure": {"cell": {"a": 5.373, "b": 13.675, "c": 9.606, "beta": 103.4}, "sites": [["P", "4a", 0, 0.0971, 0], ["P", "4a", 0.0588, 0.1832, 0.5913], ["Te", "4a", 0.0252, 0.4697, 0.0574], ["Te", "4a", 0.256, 0.2104, 0.2947], ["O", "4a", 0.0051, 0.2039, 0.9519], ["O", "4a", 0.0103, 0.1909, 0.4268], ["O", "4a", 0.0411, 0.2831, 0.6618], ["O", "4a", 0.0736, 0.0934, 0.1651], ["O", "4a", 0.1932, 0.0352, 0.9415], ["O", "4a", 0.2297, 0.4455, 0.4416], ["O", "4a", 0.3296, 0.1407, 0.6469], ["O", "4a", 0.3566, 0.3842, 0.1314], ["O", "4a", 0.4754, 0.1082, 0.3872]], "relaxed_in": "r²SCAN", "starting_structure": "a measured one from the Crystallography Open Database"}, "ground_state": {"method": "r²SCAN", "program": "dft", "energy_above_hull_meV_per_atom": 0, "magnetic_order": "none"}, "run_times": {"this_property": ["r²SCAN relaxation in a fixed cell for the elastic constants, 9 runs (26 atoms, 75 k-points): from 25 s (4 steps) to 83 s (7 steps) on 16 vCPUs, summing to 7.4 min."]}}